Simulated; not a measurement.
{"formula": "VO2", "space_group": "P-1", "property": "effective masses", "method": {"name": "r²SCAN+U without spin–orbit coupling or phonons, as the bare bands' conductivity masses, averaged over each edge's carriers at 300 K", "program": "The DFT code and BoltzTraP2 26.3.1"}, "notes": ["A carrier's mass is the harmonic mean over directions.", "The distance to the next band is the least at one k-point, among the states within 0.1 eV of the edge.", "A density-of-states mass is that of one band with both spins which would hold as many carriers.", "The moments are held in their order, which a real crystal may have lost at 300 K. Another order, even of nearly the same energy, can halve or double a heavy mass.", "These masses can depend strongly on the U, and with the same U two codes differed by a quarter in one of our tests. Real carriers in such a crystal may hop as small polarons, which are left out.", "Coordinates of k are in the reciprocal axes of the conventional cell.", "The remaining notes are on the crystal's structure and ground state.", "r²SCAN+U can choose the wrong magnetic order, or give one to a crystal that really has none.", "A U can give moments to a compound with one d electron that really has none, as it does the metal SrVO₃, and VO₂, whose ions really pair."], "caution": "Some of these results are doubtful; see the notes after them.", "structure": {"cell": {"a": 5.208, "b": 5.362, "c": 7.161, "alpha": 81.48, "beta": 69.97, "gamma": 63.04}, "sites": [["V", "1a", 0, 0, 0], ["V", "2i", 0.2098, 0.5049, 0.6192], ["V", "2i", 0.4094, 0.0164, 0.2268], ["O", "2i", 0.0603, 0.7401, 0.8109], ["O", "2i", 0.1911, 0.1804, 0.777], ["O", "2i", 0.2229, 0.2995, 0.3925], ["O", "2i", 0.3792, 0.7168, 0.4096], ["O", "2i", 0.3921, 0.8261, 0.0184]], "relaxed_in": "r²SCAN+U (U = 1 eV on V)", "starting_structure": "a calculated one from the Alexandria database"}, "values": {"electron_mass_mₑ": 2.8, "electron_masses_by_direction_mₑ": {"at 24° from a": 2.1, "at 17° from [011]": 2.3, "at 22° from [1−10]": 7.1}, "electron_density_of_states_mass_mₑ": 1.8, "effective_density_of_conduction_states_at_300_K_per_cm3": 6.3e+19, "conduction_bottom_at": "Γ", "distance_to_the_next_conduction_band_of_its_spin_eV": 0.06, "distance_to_the_conduction_bottom_of_the_other_spin_eV": 0.86, "hole_mass_mₑ": 6.6, "hole_masses_by_direction_mₑ": {"at 22° from the normal to the bc plane": 3.6, "at 3° from [01−1]": 7.6, "at 12° from [111]": 20}, "hole_density_of_states_mass_mₑ": 7.4, "effective_density_of_valence_states_at_300_K_per_cm3": 5e+20, "valence_top_at": "Γ", "distance_to_the_next_valence_band_of_its_spin_eV": 0.01, "distance_to_the_valence_top_of_the_other_spin_eV": 1.67}, "ground_state": {"method": "r²SCAN+U", "program": "dft", "energy_above_hull_meV_per_atom": 51, "magnetic_order": "ferromagnetic"}, "notes_on_the_results": {"notes": ["HSE06 puts the valence top near k = (0.43, 0.55, 0.2), so the holes' masses may differ from these.", "The gap of these bands, 0.65 eV, is well under HSE06's, 2.20, but HSE06 can overstate the gaps of such compounds, so either may be the nearer.", "The remaining notes are on the crystal's structure and ground state.", "The crystal lies 51 meV per atom above another structure of this formula, one from our own calculations in space group P2_1/c.", "Another structure of this formula, a measured one (COD 3000344) in space group P2_1/c, lies 42 meV per atom below the crystal."], "on_the_method": {"known_error": "We have no test on magnets or on bands as narrow as its holes', whose masses depend strongly on the functional and the U, and whose real carriers often hop as small polarons."}}, "run_times": {"this_property": ["r²SCAN+U single point with band energies, 5 runs (15 atoms, 256 k-points, spin-polarised): from 24 s (bands at 162 k-points) to 34 s (bands at 320 k-points) on 16 vCPUs (AMD EPYC), summing to 2.5 min.", "BoltzTraP2, band interpolation and Boltzmann transport (15 atoms, 7 bands, 588 irreducible k-points): 12 s on 4 vCPUs (Intel Xeon).", "Together these used 41 vCPU-minutes."]}}